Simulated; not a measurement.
{"formula": "SrHfSi3O9", "space_group": "P-6c2", "property": "point defect", "of": {"defect": "F on O's site", "site": ["O", "12l", 0.0877, 0.394, 0.1157]}, "method": {"name": "HSE06 supercell at one k-point, with the atoms held where r²SCAN left them after a search in PBEsol, and corrected for its size", "program": "VASP 6.6.1, with our DFT code for the band gap and the permittivities, and pydefect 0.10.1 for the correction"}, "notes": ["Charges from +1 to −1 were calculated, in a supercell of 84 atoms whose images lie 10.0 Å apart. There, at one mean-value k-point, away from Γ, VASP relaxed twelve defect structures with PBEsol, and then, with r²SCAN, the best at each charge that the defect held. A relaxation stops, often at its first step in the second functional, once it is predicted to gain under 4 meV more in the first or 8 meV in the second, and that gain is counted. One that runs out of steps may have up to 50 meV left. The size correction (after Kumagai and Oba) uses a static permittivity of 8.3. Of two sites it is on the one that is lowest at a charge of +1, by 0.82 eV in PBEsol. Its other charges were started only there, and on another site its levels may differ.", "VASP then ran HSE06 on four of the defect's structures and on the perfect cell, with the atoms held. Those are the states that were stable in r²SCAN or might become so, and the hybrid hasn't tested any other charge. The valence-band top is the perfect cell's highest level, moved by r²SCAN's step from its k-point to the true top, and the gap of 6.5 eV is HSE06's by our DFT code. These values leave out spin–orbit coupling, which hardly changes the ground state's gap.", "Only the nearest neighbours are listed, so longer bonds may be left out.", "The remaining notes are on the crystal's structure and ground state.", "The gap in r²SCAN is typically 20 to 30% too narrow, by our tests."], "caution": "Some of these results are doubtful; see the notes after them.", "values": {"host_band_gap_eV": 6.54, "stable_charges": [1, -1], "transition_levels": [{"charges": "+1/-1", "above_valence_band_eV": 5.22, "below_conduction_band_eV": 1.33}]}, "structure": {"cell": {"a": 6.622, "c": 10.036}, "sites": [["Sr", "2a", 0, 0, 0], ["Hf", "2c", "1/3", "2/3", 0], ["Si", "6k", 0.4333, 0.052, 0.25], ["O", "6k", 0.419, 0.2912, 0.25], ["O", "12l", 0.0877, 0.394, 0.1157]], "relaxed_in": "r²SCAN", "starting_structure": "a guess, made by putting other elements into another crystal's structure, and relaxing or resizing it with learned potentials"}, "ground_state": {"method": "r²SCAN", "program": "our DFT code", "energy_above_hull_meV_per_atom": 2, "magnetic_order": "none"}, "notes_on_the_results": {"notes": ["As the Fermi level rises through the gap, the defect's charge goes from +1 to −1. (+1/−1) lies 5.22 eV above the valence-band top and 1.33 eV below the conduction-band bottom. It takes more than one electron at once (negative U), and there the charge 0 lies 0.82 eV higher.", "Counting from the valence-band top, the study from r²SCAN's energies, in the same gap, has (+1/−1) at 5.15 eV.", "At a charge of +1, it has 1 Si at 1.66 Å and 1 Hf at 2.32 Å, where O had 1 Si at 1.61 Å and 1 Hf at 2.08 Å. At a charge of −1, it has 1 Hf at 2.09 Å, 1 Sr at 2.40 Å and 2 O at 2.49 to 2.54 Å, where O had 1 Si at 1.61 Å and 1 Hf at 2.08 Å (of which 1 Si is now 2.58 Å away), and lies 1.4 Å off the site.", "HSE06 often makes so wide a gap too narrow, by a few tenths of an eV or, in the widest, by over 2 eV, so levels may lie further from one edge or both than is given, and one just inside the true gap may be missed."], "on_the_method": {"known_error": "Twenty donors' levels were 0.13 eV from measured ones on average, but the eight deeper than 0.1 eV were 0.3 off and the worst 1.2."}}, "run_times": {"this_property": ["Our DFT code, r²SCAN single point (28 atoms, 48 k-points): 16 s on 4 vCPUs (Intel Xeon).", "Our DFT code, HSE06 single point with band energies (28 atoms, 18 k-points, bands at 1 k-point): 89 s on 16 vCPUs (Intel Xeon).", "Our DFT code, r²SCAN single point with band energies (28 atoms, 75 k-points, bands at 4 k-points): 23 s on 4 vCPUs (Intel Xeon).", "Our DFT code, r²SCAN DFPT Γ-point phonons, permittivity and Born charges with their ground state (28 atoms, 48 k-points, further k-points of its own for the field's response): 80 s on 16 vCPUs (AMD EPYC).", "pydefect, finite-size charge corrections, 16 runs: 2 to 3 s each on 4 vCPUs, summing to 42 s.", "Its runs, timed or not, include those on the perfect crystal, and the semilocal search for the defect's structures."]}}